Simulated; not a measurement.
{"formula": "Gd2Zr2O7", "space_group": "Fd-3m", "property": "surface energy and band edges", "of": {"face": "(3 3 1)", "terminations": ["O, with Gd3ZrO4 at 0.30 Å beneath it as cut", "O, with 2 O at 0.25 Å beneath it as cut"]}, "method": {"name": "r²SCAN on a slab", "program": "dft"}, "notes": ["The cut parts a slightly buckled plane of atoms, and a face that ends in the whole plane can have very different values.", "The cut breaks 11.5 Gd–O (2.29 to 2.54 Å) and 7.4 Zr–O (2.09 Å) bonds per nm², for the two new faces together.", "The slab's two sides differ, so its energy and stress are their means, and any pair of numbers is in the order of the terminations.", "The slab is bare and stoichiometric. A learned potential (PET-OMat, with Tb for Gd) chose its cut.", "The remaining notes are on the crystal's structure and ground state.", "The gap in r²SCAN is typically 20 to 30% too narrow, by our tests.", "r²SCAN can choose the wrong magnetic order, or give one to a crystal that really has none."], "caution": "Some of these results are doubtful; see the notes after them.", "values": {"mean_surface_energy_J_per_m2": null, "ionisation_energy_eV": null, "electron_affinity_eV": null}, "structure": {"origin_choice": 2, "cell": {"a": 10.572}, "sites": [["Gd", "16c", 0, 0, 0], ["Zr", "16d", 0.5, 0.5, 0.5], ["O", "8a", 0.125, 0.125, 0.125], ["O", "48f", 0.4122, 0.125, 0.125]], "relaxed_in": "r²SCAN", "starting_structure": "a calculated one from the Materials Project", "slab": {"atoms": 176, "thickness_A": 19.4, "surface_cell": {"a": 7.48, "b": 16.72, "gamma": 77.1}}}, "ground_state": {"method": "r²SCAN", "program": "dft", "energy_above_hull_meV_per_atom": 19, "magnetic_order": "antiferromagnetic"}, "notes_on_the_results": {"notes": ["As cut, the slab has an electric field inside, from a polar cut or from charge that passes between its sides, and it wasn't relaxed. Another termination of this face needn't have one. Such a field tilts a slab's levels, and makes its energy depend on its thickness. So its figures are unreliable, and none is given as a value.", "The remaining notes are on the crystal's structure and ground state.", "Learned potentials relaxed some other structures of this formula and put them higher, and DFT didn't calculate them, so one may still be lower."], "on_the_method": {"known_error": "None applies, since it gives no value."}}, "run_times": {"this_property": ["The learned potential PET-OMat, first guess at the structure, which DFT may not use (22 atoms): 6 s on 4 vCPUs (Intel Xeon).", "The learned potential PET-OMat, screening and relaxations of candidate slabs, 6 runs: from 16 s (at most 96 atoms) to 4.7 min (at most 200 atoms, 4 faces) on 16 vCPUs, summing to 16 min.", "r²SCAN single point, 16 runs (spin-polarised): from 23 s (22 atoms, 90 k-points) to 29 min (176 atoms, 9 k-points, cell with vacuum) on 16 vCPUs (AMD EPYC), summing to 1.9 h.", "r²SCAN single point, 6 runs (spin-polarised, cell with vacuum): from 15 min (110 atoms, 48 k-points) to 1.7 h (176 atoms, 32 k-points) on 32 vCPUs, summing to 4.7 h.", "r²SCAN single point (22 atoms, 36 k-points, spin-polarised): 27 s on 4 vCPUs (AMD EPYC).", "r²SCAN single point, 2 runs (spin-polarised): 48 s (44 atoms, 24 k-points) and 56 s (22 atoms, 704 k-points) on 16 vCPUs.", "r²SCAN single point, 2 runs (spin-polarised): 5 s (44 atoms, 72 k-points) and 5 s (66 atoms, 6 k-points, cell with vacuum) on one H100 GPU.", "r²SCAN single point, 2 runs (22 atoms, spin-polarised): 26 s (42 k-points) and 88 s (72 k-points) on 4 vCPUs.", "r²SCAN relaxation in a fixed cell, 5 runs (spin-polarised, cell with vacuum): from 3.1 min (110 atoms, 3 k-points, 8 steps) to 12 min (176 atoms, 3 k-points, 15 steps) on 16 vCPUs (AMD EPYC), summing to 39 min.", "r²SCAN relaxation in a fixed cell (132 atoms, 15 k-points, spin-polarised, cell with vacuum, 6 steps): 12 min on 32 vCPUs (AMD EPYC).", "r²SCAN single point with band energies (132 atoms, 40 k-points, bands at 17 k-points, spin-polarised, cell with vacuum): 32 min on 32 vCPUs (Intel Xeon).", "r²SCAN single point with band energies, 2 runs (22 atoms, bands at 1 k-point, spin-polarised): 14 s (16 k-points) and 17 s (3×3×3 k-mesh) on 4 vCPUs (AMD EPYC).", "r²SCAN single point with band energies, 2 runs (6 k-points, spin-polarised, cell with vacuum): 5.7 min (110 atoms, bands at 17 k-points) and 25 min (176 atoms, bands at 11 k-points) on 16 vCPUs.", "HSE06 single point (22 atoms, 16 k-points, spin-polarised): 21 s on 16 vCPUs (AMD EPYC).", "HSE06 single point (88 atoms, 6 k-points, spin-polarised, cell with vacuum): 9.4 min on 32 vCPUs (AMD EPYC).", "r²SCAN relaxation in a fixed cell (66 atoms, 6 k-points, spin-polarised, cell with vacuum, 7 steps): 8 s on one H100 GPU.", "Together these used 233 vCPU-hours and 17 s of an H100.", "These runs were for 8 cuts of its faces together."]}}